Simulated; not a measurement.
{"formula": "LaCr2Si2C", "space_group": "P4/mmm", "property": "surface energy and work function", "of": {"face": "(0 0 1)", "terminations": ["La, with Si at 1.27 Å beneath it as cut", "Si, with Cr2C at 1.51 Å beneath it as cut"]}, "method": {"name": "r²SCAN on a slab", "program": "dft", "known_error": "In our r²SCAN tests on four faces of Fe and Ni, work functions were 0.25 to 1.0 eV too low, and Fe's mean surface energy matched measurement; other magnets' are untested."}, "notes": ["The slab was started in the crystal's magnetic order, and no other was tried at the face.", "The surface stress is rough: in our test on one face of a metal, it went from 0.8 to 1.9 N/m with the mesh and the thickness.", "The moments are sizes, for each element's outermost atoms, however deep those lie. Each is within a sphere whose radius is about 0.4 of its atom's shortest bond, so a change in that bond at the face changes the value by that alone.", "The cut breaks 24.8 La–Cr (3.43 Å), 24.8 La–Si (3.11 Å), 6.2 La–C (2.79 Å) and 6.2 Si–Si (2.55 Å) bonds per nm², for the two new faces together.", "The slab's two sides differ, so its energy and stress are their means, and any pair of numbers is in the order of the terminations.", "The slab is bare and stoichiometric. A learned potential (PET-OMat) chose its cut and starting positions, from which r²SCAN relaxed it, with its middle held. A reconstruction may have been missed, and no other thickness was tried.", "The remaining notes are on the crystal's structure and ground state.", "r²SCAN puts the magnetic metals Cr, Fe and Co too low in energy beside many of their compounds, so one that has been made can seem unstable, most of all where that element is among its competing phases.", "r²SCAN can give a metal moments that are too large, or that the real one lacks, and can choose the wrong order."], "structure": {"cell": {"a": 4.017, "c": 5.572}, "sites": [["La", "1a", 0, 0, 0], ["Cr", "2e", 0, 0.5, 0.5], ["Si", "2h", 0.5, 0.5, 0.2287], ["C", "1b", 0, 0, 0.5]], "relaxed_in": "r²SCAN", "starting_structure": "a calculated one from the Materials Project", "slab": {"atoms": 12, "thickness_A": 11.1, "surface_cell": {"a": 4.02, "b": 4.02, "gamma": 90.0}}}, "values": {"mean_surface_energy_J_per_m2": 1.53, "work_function_eV": [2.69, 4.63], "mean_tensile_surface_stress_averaged_over_directions_N_per_m": 1.4, "outer_atoms_move_out_from_slab_middle_A": [{"La": -0.16}, {"Si": -0.17}], "moment_within_spheres_of_topmost_atoms_μB": [{"Cr": 1.54}, {"Cr": 1.52}], "their_moment_within_spheres_in_the_crystal_μB": [{"Cr": 1.54}, {"Cr": 1.54}]}, "ground_state": {"method": "r²SCAN", "program": "dft", "energy_above_hull_meV_per_atom": 26, "magnetic_order": "antiferromagnetic"}, "notes_on_the_results": {"notes": ["Another cut of this face gives 1.48 J/m²."]}, "run_times": {"this_property": ["The learned potential PET-OMat, first guess at the structure, which DFT may not use (12 atoms): 8 s on 4 vCPUs (AMD EPYC).", "The learned potential PET-OMat, screening and relaxations of candidate slabs, 3 runs (at most 96 atoms): from 41 s (1 face) to 3.6 min (12 faces) on 16 vCPUs (AMD EPYC), summing to 5.0 min.", "r²SCAN relaxation in a fixed cell, 6 runs (spin-polarised, cell with vacuum): from 21 s (12 atoms, 81 k-points, 4 steps) to 3.6 min (48 atoms, 27 k-points, 5 steps) on 16 vCPUs, summing to 9.2 min.", "r²SCAN single point, 10 runs (spin-polarised): from 19 s (12 atoms, 196 k-points, cell with vacuum) to 3.4 min (48 atoms, 56 k-points, cell with vacuum) on 16 vCPUs (AMD EPYC), summing to 13 min.", "Together these used 7.2 vCPU-hours.", "These runs were for 6 cuts of its faces together."]}}